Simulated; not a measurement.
{"formula": "Nb3Mn8Ga", "space_group": "R3m", "property": "relaxed structure and formation energy", "method": {"name": "r²SCAN", "program": "dft", "known_error": "On magnetic metals in our tests, it missed measured formation enthalpies by 0.08 eV per atom and volumes by 2% on average. Its competing phases and elements may have used any of our builds. Put on one zero, their energies agreed within 0.13 meV per atom in nine of ten, but about one magnetic run in fifty ended in another state."}, "notes": ["A learned potential took the relaxation's first steps, and DFT finished it. No distortion of lower symmetry was looked for, except any that an order of spins or orbitals brings, so the crystal may be unstable against one.", "The hull is built from a list of measured and predicted phases of these elements, in the same method. Most of those were relaxed by a learned potential and then loosely by DFT, which in a few left the potential's cell as it was.", "In our tests the cohesive energies of 22 transition metals missed by 0.4 eV per atom on average, and a compound carries its elements' errors in proportion.", "The states at the Fermi level are averaged over about 0.1 eV.", "A label such as Nb1 counts that element's sites, in the structure's order.", "The formation energy is relative to bcc Nb, antiferromagnetic δ-Mn (lower in r²SCAN than its usual form) and α-Ga.", "r²SCAN can give a metal moments that are too large, or that the real one lacks, and can choose the wrong order."], "caution": "Some of these results are doubtful; see the notes after them.", "values": {"formation_energy_eV_per_atom": -0.012, "energy_above_hull_meV_per_atom": 95, "cohesive_energy_eV_per_atom": 4.01, "band_gap_eV": 0.0, "states_at_fermi_level_per_eV_per_atom": 0.72, "unenhanced_sommerfeld_coefficient_mJ_per_K2_per_mol_of_atoms": 1.69, "density_g_per_cm3": 7.64, "volume_Å3_per_atom": 14.27, "magnetic_order": "antiferromagnetic", "kind_of_order_is_decided_in_this_method": true, "net_moment_μB_per_formula_unit": 0.0, "dimensions_of_bonding": 3, "is_polar": true, "nearest_neighbours_Å": {"Mn–Mn": 2.43, "Nb–Mn": 2.84, "Mn–Ga": 2.87}, "neighbours": {"Nb1": "12 Mn (6 at 2.86, 3 at 2.90 and 3 at 2.95 Å), 1 Nb at 2.91 Å and 3 Ga at 3.09 Å", "Nb2": "12 Mn (3 at 2.86 and 9 at 2.93 Å) and 4 Nb (1 at 2.91 and 3 at 3.03 Å)", "Nb3": "12 Mn (3 at 2.84 and 9 at 2.93 Å), 1 Ga at 2.96 Å and 3 Nb at 3.03 Å", "Mn1": "6 Mn (3 at 2.43 and 3 at 2.46 Å), 3 Ga at 2.93 Å and 3 Nb at 2.95 Å [icosahedron]", "Mn2": "6 Mn (3 at 2.44 and 3 at 2.45 Å) and 6 Nb at 2.93 Å [icosahedron]", "Mn3": "6 Mn at 2.43 to 2.54 Å, 4 Nb (1 at 2.86, 1 at 2.90 and 2 at 2.93 Å) and 2 Ga at 2.88 Å [icosahedron]", "Mn4": "6 Mn at 2.44 to 2.52 Å, 5 Nb (1 at 2.84, 2 at 2.86 and 2 at 2.93 Å) and 1 Ga at 2.87 Å [icosahedron]", "Ga": "12 Mn (3 at 2.87, 6 at 2.88 and 3 at 2.93 Å) and 4 Nb (1 at 2.96 and 3 at 3.09 Å)"}, "lowest_mixture_of_other_formulas": [{"formula": "Mn", "share_of_atoms": 0.417}, {"formula": "NbMn2", "space_group": "Ama2", "share_of_atoms": 0.375, "formation_energy_eV_per_atom": -0.037}, {"formula": "Nb3Ga2", "space_group": "P4/mbm", "share_of_atoms": 0.208, "formation_energy_eV_per_atom": -0.449, "structure_is_from": "the Materials Project"}], "energy_above_that_mixture_meV_per_atom": 95}, "structure": {"cell": {"a": 5.006, "c": 23.681}, "sites": [["Nb", "3a", 0, 0, 0], ["Nb", "3a", 0, 0, 0.123], ["Nb", "3a", 0, 0, 0.4953], ["Mn", "3a", 0, 0, 0.3086], ["Mn", "3a", 0, 0, 0.809], ["Mn", "9b", 0.164, 0.836, 0.8933], ["Mn", "9b", 0.168, 0.832, 0.3921], ["Ga", "3a", 0, 0, 0.6204]], "relaxed_in": "r²SCAN", "before_relaxation": {"source": "a calculated one from the Alexandria database", "space_group": "R3m", "cell": {"a": 4.809, "c": 23.474}, "sites": [["Nb", "3a", 0, 0, 0], ["Nb", "3a", 0, 0, 0.1267], ["Nb", "3a", 0, 0, 0.505], ["Mn", "3a", 0, 0, 0.3147], ["Mn", "3a", 0, 0, 0.8145], ["Mn", "9b", 0.1671, 0.8329, 0.8985], ["Mn", "9b", 0.168, 0.832, 0.3974], ["Ga", "3a", 0, 0, 0.6279]]}}, "notes_on_the_results": {"notes": ["Another structure of this formula, one built by analogy with a form of Nb₃Mn₈Al, in space group P3m1, lies 29 meV per atom below the crystal. That structure has a formation energy of −0.041 eV per atom and 14.3 Å³ per atom, and is listed with 12 atoms in its primitive cell. On its own mesh of k-points, that structure's gap is zero in r²SCAN.", "In its magnetic order, a distortion strains the crystal by up to 1.6% and shifts atoms by up to 0.09 Å, which is averaged out in the structure that is given."]}, "run_times": {"relaxation_and_ground_state": ["The learned potential PET-OMat, first guess at the structure, which DFT may not use (12 atoms): 8 s on 4 vCPUs (Intel Xeon).", "r²SCAN single point, 3 runs (12 atoms, spin-polarised): from 91 s (256 k-points, light settings) to 2.6 min (64 k-points) on 4 vCPUs (Intel Xeon), summing to 6.2 min.", "r²SCAN relaxation, 11 runs (spin-polarised): from 21 s (12 atoms, 256 k-points, 7 steps) to 2.1 min (24 atoms, 120 k-points, 8 steps) on 16 vCPUs, summing to 11 min.", "r²SCAN single point, 19 runs (12 atoms, 256 k-points, light settings): from 21 s to 84 s (spin-polarised) on 4 vCPUs, summing to 14 min.", "r²SCAN single point, 52 runs (spin-polarised): from 14 s (24 atoms, 128 k-points, light settings) to 3.5 min (24 atoms, 250 k-points) on 16 vCPUs, summing to 28 min.", "r²SCAN single point with band energies (24 atoms, 250 k-points, bands at 216 k-points, spin-polarised): 3.0 min on 16 vCPUs (AMD EPYC).", "Together these used 13 vCPU-hours."]}}